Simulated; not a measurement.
{"formula": "Mg2GeSe4", "space_group": "I-42m", "property": "band gap", "method": {"name": "HSE06, without phonons or spin–orbit coupling, but for the values that name the coupling", "program": "dft", "known_error": "In our tests on 150 semiconductors to which it gave 1 to 4 eV, HSE06 missed the measured gap by 0.3 eV on average, and was up to about 1 eV too narrow in ionic ones."}, "notes": ["Coordinates of k are in the reciprocal axes of the conventional cell."], "caution": "The crystal's structure or ground state is in some doubt; see the notes after the results.", "structure": {"cell": {"a": 6.124, "c": 10.111}, "sites": [["Mg", "4d", 0, 0.5, 0.25], ["Ge", "2a", 0, 0, 0], ["Se", "8i", 0.2382, 0.2382, 0.113]], "relaxed_in": "r²SCAN+rVV10", "starting_structure": "a calculated one from the Alexandria database"}, "values": {"band_gap_eV": 3.03, "gap_type": "indirect", "valence_top_at": "Γ", "conduction_bottom_at": "zone-boundary point k = (0, 0, 1)", "least_direct_gap_eV": 3.22, "least_direct_gap_at": "Γ", "band_gap_with_spin_orbit_eV": 2.98}, "measured": ["Measured on Mg2GeSe4 (orthorhombic, Pnma): band gap 2.02 eV (single crystal)."], "ground_state": {"method": "r²SCAN+rVV10", "program": "dft", "energy_above_hull_meV_per_atom": 58, "band_gap_eV": 2.39, "magnetic_order": "none"}, "notes_on_the_results": {"notes": ["The gap with spin–orbit coupling is HSE06's, less the 0.05 eV that the coupling takes from the gap in r²SCAN on this structure.", "The remaining notes are on the crystal's structure and ground state.", "The crystal lies 58 meV per atom above another structure of this formula, one from the Materials Project in space group Pnma."]}, "run_times": {"this_property": ["HSE06 single point with band energies (7 atoms, 75 k-points, bands at 5 k-points): 24 s on 16 vCPUs (AMD EPYC).", "r²SCAN single point, 2 runs (7 atoms): 6 s (75 k-points) and 10 s (200 k-points) on 4 vCPUs (AMD EPYC).", "r²SCAN single point with band energies, 2 runs (7 atoms, 75 k-points): 9 s (bands at 19 k-points) and 10 s (bands at 34 k-points) on 4 vCPUs (AMD EPYC).", "r²SCAN+SOC single point with band energies (7 atoms, 75 k-points, with a search for the band edges over many further k-points): 16 s on 16 vCPUs (AMD EPYC).", "Together these used 13 vCPU-minutes.", "Of these, the runs added for a study of the band edges with spin–orbit coupling (methods run: r²SCAN, r²SCAN+SOC) used 6.6 vCPU-minutes.", "A calculation may also rest on runs that weren't added for it."]}}